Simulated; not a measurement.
{"formula": "C8H8HoNO9", "space_group": "P-1", "property": "band gap under pressure", "method": {"name": "r²SCAN+rVV10, from cells of slightly less and more volume with the shape and atoms relaxed, at 0 K", "program": "our DFT code", "known_error": "In our tests of r²SCAN on nine mostly stiff crystals without moments, the gap's dE/d ln V was on average 1.0 eV from the measured one and its dE/dP 7 meV per GPa, though a soft crystal's error per GPa can be many times that; none of those tests used our PAW files with 4f in the core."}, "notes": ["With 4f held in the core, the band edges are those of the other electrons, and the real crystal may have a 4f level between them.", "The remaining notes are on the crystal's structure and ground state.", "Ho is calculated as trivalent, with its 4f electrons held in the core, so their moment and levels are left out. Its PAW file is pslibrary's, regenerated with an added f projector that was set by agreement with VASP.", "The gap in r²SCAN+rVV10 is usually too narrow, but the 4f levels that are left out, above all Pr's and Tb's, can really lie inside a wide gap, and make the real one narrower still."], "caution": "Some of these results are doubtful; see the notes after them.", "values": {"gap_slope_with_pressure_meV_per_GPa": -12.8, "gap_slope_with_log_volume_eV": 0.32, "least_direct_gap_slope_with_log_volume_eV": 0.7, "hydrostatic_bulk_modulus_GPa": 25.3}, "structure": {"cell": {"a": 7.67, "b": 7.867, "c": 9.34, "alpha": 110.76, "beta": 96.71, "gamma": 94.25}, "sites": [["N", "2i", 0.0023, 0.2005, 0.379], ["H", "2i", -0.0186, 0.635, 0.3903], ["H", "2i", 0.0156, 0.9671, 0.8512], ["H", "2i", 0.1169, 0.2766, 0.3728], ["H", "2i", 0.2842, 0.0474, 0.0998], ["H", "2i", 0.333, 0.948, 0.2159], ["H", "2i", 0.3367, 0.6727, 0.8779], ["H", "2i", 0.4162, 0.069, 0.5953], ["H", "2i", 0.4687, 0.7988, 0.8262], ["Ho", "2i", 0.3582, 0.5273, 0.1927], ["C", "2i", 0.0461, 0.5418, 0.9487], ["C", "2i", 0.057, 0.7503, 0.4846], ["C", "2i", 0.0755, 0.9394, 0.7476], ["C", "2i", 0.212, 0.8447, 0.4672], ["C", "2i", 0.2272, 0.0408, 0.7392], ["C", "2i", 0.2964, 0.992, 0.6012], ["C", "2i", 0.3074, 0.2033, 0.8794], ["C", "2i", 0.4216, 0.427, 0.4875], ["O", "2i", 0.0446, 0.4551, 0.1697], ["O", "2i", 0.2082, 0.5999, 0.9941], ["O", "2i", 0.2442, 0.2274, 1.003], ["O", "2i", 0.2714, 0.7984, 0.3354], ["O", "2i", 0.2993, 0.4081, 0.3768], ["O", "2i", 0.3804, 0.0048, 0.149], ["O", "2i", 0.4248, 0.341, 0.5754], ["O", "2i", 0.4203, 0.6723, 0.8058], ["O", "2i", 0.4278, 0.3148, 0.8704]], "relaxed_in": "r²SCAN+rVV10", "starting_structure": "a measured one from the Crystallography Open Database"}, "ground_state": {"method": "r²SCAN+rVV10", "program": "our DFT code", "energy_above_hull_meV_per_atom": 131, "band_gap_eV": 2.96, "magnetic_order_without_4f_moments": "none"}, "notes_on_the_results": {"notes": ["With 2% less and more volume (steps of 0.02 in ln V), and the shape and atoms relaxed, the pressure changes by +0.53 and −0.48 GPa, which is a bulk modulus of 25.3 GPa. Each 1% of volume changes a by 0.55%, b by 0.49% and c by 0.15%, and the angles too.", "The r²SCAN+rVV10 gap changes by −6 meV when squeezed and by +7 meV when stretched, so dE/d ln V is 0.32 eV and dE/dP is −12.8 meV per GPa.", "The least direct gap changes by −15 meV when squeezed and by +13 meV when stretched, so its dE/d ln V is 0.70 eV and its dE/dP is −27.7 meV per GPa.", "A slope of under 1 eV in the volume is within the method's error, so even its sign is unsure."]}, "run_times": {"this_property": ["Our DFT code, r²SCAN+rVV10 relaxation in a fixed cell, 11 runs (54 atoms, 80 k-points): from 36 s (1 step) to 2.6 min (9 steps) on 16 vCPUs (Intel Xeon), summing to 20 min.", "Our DFT code, r²SCAN+rVV10 single point with band energies, 3 runs (54 atoms, 18 k-points): from 20 s (bands at 56 k-points) to 27 s (bands at 80 k-points) on 16 vCPUs (Intel Xeon), summing to 74 s.", "Together these used 5.7 vCPU-hours."]}}